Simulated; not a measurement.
{"formula": "BaPt5Ge3", "space_group": "Cmcm", "property": "orbital make-up of the electronic states", "method": {"name": "r²SCAN, with Löwdin's projections of the states", "program": "our DFT code", "known_error": "In our tests on 61 crystals, our DFT code and VASP agreed within 0.05 eV on a centre and 1 point on a share nine times in ten, but another choice of orbitals often changes a share by 10 to 60% of itself, and typically moves a centre by 0.1 eV, or by 0.3 for an early metal's d and 0.7 for a metal's p."}, "notes": ["Our DFT code projects the states on free atoms' orbitals, made orthogonal by Löwdin's method, and our own script averages over energy, so counts and shares are approximate.", "A shell's centre is the mean energy of the middle 80% of its filled states, over all its element's atoms, and its marks are the means around their 10% and 90% points. Its count includes its share of the bonds, so a formally empty shell has one too.", "Energies are from the Fermi level, and states are counted down to −12 eV, or −17 for Ba 5p, Ge 4s and Ge 4p. A shell may have gaps between its marks, so its centre is a mean and needn't be a level. Weight in a distant band can pull a mark far out, and the centre too.", "Densities of states are of both spins, and are converged to about 5%, except beside narrow peaks and in dips. Those at the Fermi level are averaged over about 0.1 eV, so beside a steep edge they take in its tail.", "The rest of the states lies in shells that aren't named, such as most elements' outer s, or in no orbital, as between the atoms. Most metals' empty p shells aren't projected on, so their neighbours' counts and shares take in part of that weight.", "The empty d shell of Ba is projected on for the shares, and not for the counts.", "The d shell of Ba is wide enough to take in part of the neighbours' states, so its weight at the Fermi level can be too high.", "These states are calculated without spin–orbit coupling, which would split Ba 5p and Pt 5d."], "structure": {"cell": {"a": 4.028, "b": 12.998, "c": 12.972}, "sites": [["Ba", "4c", 0, 0.1582, 0.25], ["Pt", "4a", 0, 0, 0], ["Pt", "8f", 0, 0.2023, 0.5728], ["Pt", "8f", 0, 0.4496, 0.1443], ["Ge", "4c", 0, 0.8864, 0.25], ["Ge", "8f", 0, 0.3824, 0.5381]], "relaxed_in": "r²SCAN", "starting_structure": "a calculated one from the Alexandria database"}, "values": {"filled_shells": {"Ba 5p": {"electrons_per_atom": 6.0, "centre_eV": -13.48, "lower_mark_eV": -13.8, "upper_mark_eV": -12.5}, "Pt 5d": {"electrons_per_atom": 9.0, "centre_eV": -3.58, "lower_mark_eV": -6.0, "upper_mark_eV": -1.6}, "Ge 4s": {"electrons_per_atom": 1.5, "centre_eV": -9.4, "lower_mark_eV": -11.4, "upper_mark_eV": -2.7}, "Ge 4p": {"electrons_per_atom": 2.9, "centre_eV": -4.27, "lower_mark_eV": -7.3, "upper_mark_eV": -0.8}}, "states_at_the_fermi_level_per_eV_per_atom": 0.38, "mean_states_per_eV_per_atom_in_ranges_from_the_fermi_level": {"−1.5 to 0 eV": 0.51, "−0.3 to 0 eV": 0.38, "0 to 0.3 eV": 0.35, "0 to 1.5 eV": 0.34}, "shares_at_the_fermi_level_percent": {"Pt 5d": 46, "Ge 4p": 30, "Ba 5d": 9, "Ge 4s": 5, "the rest": 10}, "states_at_the_fermi_level_per_eV_per_atom_of_its_element": {"Ba 5d": 0.29, "Pt 5d": 0.31, "Ge 4s": 0.06, "Ge 4p": 0.34}}, "ground_state": {"method": "r²SCAN", "program": "our DFT code", "energy_above_hull_meV_per_atom": 0, "magnetic_order": "none"}, "notes_on_the_results": {"notes": ["Within 1.5 eV of the Fermi level the density of states, per eV and atom and averaged over about 0.1 eV, is highest (0.93) at −1.35 eV. Within 1.5 eV of the Fermi level it is lowest (0.27) at +0.40 eV."]}, "run_times": {"this_property": ["Our DFT code, r²SCAN single point with density of states, 2 runs (18 atoms, 243 k-points, 1,445-point k-mesh for the density of states): 87 to 94 s each on 16 vCPUs (AMD EPYC).", "Of these, the runs added for the analysis of the shells (methods run: r²SCAN) used 25 vCPU-minutes.", "Of these, the runs added for the analysis of the Fermi level (methods run: r²SCAN) used 23 vCPU-minutes.", "A calculation may also rest on runs that weren't added for it."]}}